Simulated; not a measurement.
{"formula": "Ir2AuB2", "space_group": "I4/mmm", "property": "relaxed structure and formation energy", "method": {"name": "r²SCAN", "program": "our DFT code", "known_error": "On alloys and other crystals with few anions or none in our tests, it missed measured formation enthalpies by 0.05 eV per atom and volumes by 1.5% on average. Its competing phases and elements may have used any of our builds. Put on one zero, their energies agreed within 0.13 meV per atom in nine of ten, but about one magnetic run in fifty ended in another state."}, "notes": ["A learned potential took the relaxation's first steps, and DFT finished it. No distortion of lower symmetry was looked for, except any that an order of spins or orbitals brings, so the crystal may be unstable against one.", "The values with spin–orbit coupling rest on a further run, with no atom moved. All the others leave it out. In our tests on six compounds, our DFT code and VASP differed by 0.01 eV per atom on average in the coupling's effect on the formation energy.", "The hull is built from a list of measured and predicted phases of these elements, in the same method. Most of those were relaxed by a learned potential and then loosely by DFT, which in a few left the potential's cell as it was.", "In our tests the cohesive energies of 22 transition metals missed by 0.4 eV per atom on average, and a compound carries its elements' errors in proportion.", "The states at the Fermi level are averaged over about 0.1 eV.", "The formation energy is relative to fcc Ir, fcc Au and α-rhombohedral B.", "Our list of phases has no other structure of this formula, so none was compared."], "values": {"formation_energy_eV_per_atom": -0.159, "energy_above_hull_meV_per_atom": 49, "cohesive_energy_eV_per_atom": 6.17, "band_gap_eV": 0.0, "states_at_fermi_level_per_eV_per_atom": 0.25, "unenhanced_sommerfeld_coefficient_mJ_per_K2_per_mol_of_atoms": 0.6, "density_g_per_cm3": 16.47, "volume_Å3_per_atom": 12.16, "magnetic_order": "none", "formation_energy_with_spin_orbit_eV_per_atom": -0.148, "band_gap_with_spin_orbit_eV": 0.0, "states_at_fermi_level_with_spin_orbit_per_eV_per_atom": 0.27, "dimensions_of_bonding": 3, "is_polar": false, "nearest_neighbours_Å": {"B–B": 2.07, "Ir–B": 2.11, "Ir–Au": 2.9}, "neighbours": {"Ir": "4 B at 2.11 Å, 4 Au at 2.90 Å and 4 Ir at 2.93 Å", "Au": "8 Ir at 2.90 Å and 4 Au at 2.93 Å [cuboctahedron]", "B": "4 B at 2.07 Å and 4 Ir at 2.11 Å"}, "lowest_mixture_of_other_formulas": [{"formula": "IrB", "space_group": "Cmcm", "share_of_atoms": 0.8, "formation_energy_eV_per_atom": -0.26, "structure_is_by_analogy": true}, {"formula": "Au", "share_of_atoms": 0.2}], "energy_above_that_mixture_meV_per_atom": 49}, "structure": {"cell": {"a": 2.926, "c": 14.202}, "sites": [["Ir", "4e", 0, 0, 0.3573], ["Au", "2a", 0, 0, 0], ["B", "4d", 0, 0.5, 0.25]], "relaxed_in": "r²SCAN", "before_relaxation": {"source": "a calculated one from the Alexandria database", "space_group": "I4/mmm", "cell": {"a": 2.937, "c": 14.415}, "sites": [["Ir", "4e", 0, 0, 0.357], ["Au", "2a", 0, 0, 0], ["B", "4d", 0, 0.5, 0.25]]}}, "notes_on_the_results": {"notes": ["No lower state came from starting with parallel spins."]}, "run_times": {"relaxation_and_ground_state": ["The learned potential PET-MAD, first guess at the structure, which DFT may not use (5 atoms): 17 s on 4 vCPUs (AMD EPYC).", "Our DFT code, r²SCAN single point, 5 runs (5 atoms): from 3 s (576 k-points, light settings) to 11 s (1,600 k-points) on 4 vCPUs (AMD EPYC), summing to 37 s.", "Our DFT code, r²SCAN relaxation, 2 runs (5 atoms): 11 s (675 k-points, 7 steps) and 15 s (1,600 k-points, 5 steps) on 4 vCPUs (AMD EPYC).", "Our DFT code, r²SCAN single point with band energies (5 atoms, 800 k-points, bands at 312 k-points): 10 s on 4 vCPUs (AMD EPYC).", "Our DFT code, r²SCAN single point with density of states (5 atoms, 288 k-points, 2,304-point k-mesh for the density of states): 9 s on 4 vCPUs (AMD EPYC).", "Our DFT code, r²SCAN+SOC single point with density of states (5 atoms, 288 k-points, 2,304-point k-mesh for the density of states): 8 s on 16 vCPUs (AMD EPYC).", "Together these used 8.7 vCPU-minutes."]}}